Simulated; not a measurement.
{"step": "HMe-amd* → Me-amd* + H*", "abbreviations": {"HMe-amd": "N,N'-dimethylacetamidine, C4H10N2", "Me-amd": "N,N'-dimethylacetamidinate, C4H9N2"}, "face": "IrAl(110)", "about": "Part of a network of reactions for the thermal atomic layer deposition of IrAl on itself. The slab was cut from the crystal at rev-vdW-DF2's lattice (a = 3.006 Å), and is 6.5 Å thick, with its lowest 50% of atoms held and Al and Ir outermost. In rev-vdW-DF2 it had the lowest surface energy, by only 1 to 3%, of 8 endings of 5 low-index faces that aren't polar, each in its smallest cell, at chemical potentials midway between those of the film's equilibria with its two neighbouring solids. In rev-vdW-DF2's tests of this slab with Cl, CO and an adatom, a finer k-mesh than the energies' moved an energy of adsorption by up to 0.04 eV (2.2%), a wider cell (where the site was the same) by 0.02 eV (1.0%), and more held layers by 0.08 eV (4.1%), where the percentages are of those energies' mean size.", "method": "Plane-wave PAW DFT in our DFT code. rev-vdW-DF2 made the structures and vibrations, from starts that learned potentials proposed, and r²SCAN+rVV10, optB88-vdW and RPBE are single points on those structures. optB88-vdW is close kin to rev-vdW-DF2, so their agreement shows little, and RPBE has no dispersion, so it binds large fragments too weakly. A star marks what is adsorbed. Each fragment is alone in its cell on a clean face, where a film that grows is crowded and rough. Energies are electronic, with no zero-point energy unless they say so. The slab is Al32Ir32, with its lowest 32 atoms held, in a cell of 1.02 nm² by 25 Å, with a dipole correction. Its k-mesh is 2×2 shifted for structures and 3×3 for energies, which are extrapolated from a Gaussian smearing of 0.2 eV. Each energy had a search for lower electronic states. rev-vdW-DF2's also tested for a magnet, and the other methods have spin only where it found one. Wavenumbers are with the slab held still, so by the reduced mass the stretch of a bond to one of its atoms is too low, by up to about half where that atom is much the lighter. Reactants and products are each at their lowest found, and apart, from runs that aren't among those timed here. Free molecules and solids were relaxed in rev-vdW-DF2 too, in cells and meshes of their own, and each method has one cutoff for them and the slab. Atoms count as bonded within 1.22 times the sum of their covalent radii plus 0.1 Å, and hollows of different stacking aren't told apart.", "search": "The learned potential PET-MAD began 18 scans and 40 guesses with the bonds half made, and refined the lowest, which it also tried at 24 other places. Another learned potential climbed from 32 copies of the lowest tops. DFT tried 3 of the lowest paths, and a lower one may exist. Moves between sites and conformers are taken to be faster than the step. One calculator jumped between all these structures, which is the likely cause of any warning on its trajectory's energy.", "known_errors": ["Against 15 barriers of small molecules on Ru, Rh, Ir and NiAl, derived from measurements (three are those of functionals that match molecular beams, one of them RPBE), the mean absolute error was 0.41 eV (46% of the mean size) in rev-vdW-DF2, 0.50 (55%) in r²SCAN+rVV10, 0.35 (39%) in optB88-vdW and 0.16 (18%) in RPBE. On average rev-vdW-DF2 put the 7 from the gas 0.56 eV (77%) too low, the 5 splittings on the surface 0.29 eV (31%) too low and the 3 recombinations 0.28 eV (22%) too high. In rev-vdW-DF2, 29 differences between them of over 0.2 eV (0.87 on average) were 58% off, and 86% had the right sign. So rev-vdW-DF2 missed our pass mark (0.2 eV and 25%, with differences under 50% off and 85% right in sign). RPBE met it. Trends between faces are barely tested. No measured case had a halogen, a precursor or a large ligand, or was on Mo or a silicide.", "A random 162 steps were searched again on PET-MAD alone, about three times as hard and from another seed. In rev-vdW-DF2 its top was over 0.1 eV lower (about 14% of a typical barrier) in 24, and that much higher in 11. Only 10 of the lower ones were converged saddles that lead to the products, and those were at most 0.5 eV lower.", "As a test of the program alone, VASP made r²SCAN+rVV10 single points on the same structures for 1099 steps of smaller fragments without spin. Its barriers differed from our DFT code's by a mean 0.004 eV (0.6% of their mean size), and by at most 0.03."], "outcome": "The top is a saddle that was converged on DFT's forces, with a negative curvature along its mode. DFT relaxations from its two sides gave the structures before and after it. Those could stop at 0.05 eV/Å, so either may be a shelf and no true minimum.", "top_above_the_reactants_eV": {"rev-vdW-DF2": 0.44, "r²SCAN+rVV10": 0.41, "optB88-vdW": 0.48, "RPBE": 0.19, "range": "0.29 eV, 76% of their mean size (0.07 eV without RPBE)"}, "top_above_the_free_molecule_eV": {"rev-vdW-DF2": -1.23, "r²SCAN+rVV10": -1.42, "optB88-vdW": -1.2, "RPBE": 0.11, "range": "1.53 eV, 155% of their mean size (0.22 eV without RPBE)", "signs": "differ, but only by RPBE's"}, "reaction_energy_eV": {"rev-vdW-DF2": -0.47, "r²SCAN+rVV10": -0.62, "optB88-vdW": -0.4, "RPBE": -0.7, "range": "0.30 eV, 55% of their mean size (0.22 eV without RPBE)", "signs": "agree"}, "rates": {"about": "By transition-state theory, at kT/h over the highest in free energy of the top and the two sides, with no tunnelling, diffusion or count of equivalent paths. Where two fragments meet, a constant is per site, and is to be multiplied by both coverages. The adsorbate's atoms vibrate harmonically on a rigid slab, with imaginary modes and those under 50 cm⁻¹ raised to that, which understates the entropy of what is loosely bound.", "°C": [200, 300, 400], "forward": {"rev-vdW-DF2_zero_point_change_to_the_top_eV": -0.17, "rev-vdW-DF2_prefactor_over_the_top_at_300_°C_per_s": "1.3e+14", "log10_rate_constant_per_s": {"rev-vdW-DF2": [11.2, 11.8, 12.2], "r²SCAN+rVV10": [11.5, 12.1, 12.5], "optB88-vdW": [10.8, 11.4, 11.9], "RPBE": [13.0, 13.1, 13.1], "range": [2.2, 1.7, 1.2], "range_without_RPBE": [0.7, 0.7, 0.6]}}, "backward": {"rev-vdW-DF2_zero_point_change_to_the_top_eV": -0.04, "rev-vdW-DF2_prefactor_over_the_top_at_300_°C_per_s": "3.2e+12", "log10_rate_constant_per_s": {"rev-vdW-DF2": [3.3, 5.0, 6.1], "r²SCAN+rVV10": [2.0, 3.9, 5.2], "optB88-vdW": [3.6, 5.2, 6.3], "RPBE": [2.7, 4.2, 5.3], "range": [1.6, 1.3, 1.1], "range_without_RPBE": [1.6, 1.3, 1.1]}}, "from_the_gas": {"about": "Of an ideal gas that is trapped at every collision, and then either leaves or takes this step, on 15 sites a nm².", "collisions_per_site_and_s_at_10_Pa": [8700.0, 7900.0, 7300.0], "log10_chance_per_collision": {"rev-vdW-DF2": [0.0, 0.0, 0.0], "r²SCAN+rVV10": [0.0, 0.0, 0.0], "optB88-vdW": [0.0, 0.0, 0.0], "RPBE": [-7.2, -7.1, -7.0], "range": [7.2, 7.1, 7.0], "range_without_RPBE": [0.0, 0.0, 0.0]}}}, "in_rev-vdW-DF2": {"apart": {"HMe-amd*": "N to 1 Al and 1 Ir; C to 1 Ir; N to 1 Al", "Me-amd*": "N to 1 Ir (×2)", "H*": "H to 1 Ir"}, "along_the_path": {"before": {"eV_against_the_top_on_the_structures_mesh": -0.12, "parting_N11–H12_Å": 1.05, "bonded": "N to 1 Ir; N to 1 Al"}, "top": {"eV_against_the_top_on_the_structures_mesh": 0.0, "parting_N11–H12_Å": 1.28, "bonded": "N to 1 Ir; N to 1 Al; H to 1 Ir"}, "after": {"eV_against_the_top_on_the_structures_mesh": -0.85, "parting_N11–H12_Å": 2.68, "bonded": "N to 1 Ir; N to 1 Al; H to 1 Ir"}}, "at_the_top": {"bonds_to_the_slab_Å": {"N5–Ir(s)": [2.13], "N11–Al(s)": [2.12], "H12–Ir(s)": [1.9]}, "own_bonds_Å": {"C1–N5": 1.47, "N5–C6": 1.31, "C6–C7": 1.51, "C6–N11": 1.38, "N11–H12": 1.28, "N11–C13": 1.47}, "bader_charge_e": -0.25, "bader_charges_e": {"C1": 0.3, "N5": -1.08, "C6": 0.98, "C7": 0.02, "N11": -1.2, "C13": 0.3}, "work_function_eV": {"clean": 5.22, "with_it": 3.64}, "d_band_centre_of_the_bonded_atoms_when_clean_eV": -1.69, "largest_move_of_a_slab_atom_Å": 0.16, "wavenumbers_cm-1": "1019i 52 76 97 112 153 160 226 227 246 267 367 376 449 514 575 598 785 940 980 1005 1020 1047 1081 1106 1123 1148 1162 1322 1356 1377 1405 1413 1422 1432 1438 1449 1460 1536 2877 2903 2932 2950 2969 3010 3010 3020 3073", "structure_Å": "C1 0.00 0.00 2.72; H2 0.76 -0.80 2.80; H3 -0.22 0.39 3.73; H4 0.43 0.82 2.13; N5 -1.20 -0.49 2.03; C6 -2.23 -0.83 2.77; C7 -2.16 -0.86 4.27; H8 -1.21 -1.30 4.61; H9 -2.97 -1.45 4.69; H10 -2.23 0.15 4.70; N11 -3.40 -1.21 2.13; H12 -3.19 -2.26 1.43; C13 -4.60 -1.43 2.95; H14 -4.84 -0.52 3.52; H15 -5.44 -1.60 2.26; H16 -4.51 -2.30 3.61; Ir(s) -1.04 -0.68 -0.09; Al(s) -3.70 -0.63 0.12; Ir(s) -2.85 -3.19 -0.21"}}, "notes": ["No barrier was sought between the gas and its adsorbed state."], "run_times": ["a search for a fragment's poses with the learned potential PET-MAD (80 atoms): 534 s on 16 vCPUs (Intel Xeon).", "a search for a step's saddles with the learned potential PET-MAD (80 atoms): 1,355 s on 16 vCPUs (Intel Xeon).", "rev-vdW-DF2 search for a saddle and its ends in our DFT code, with the learned potential PET-MAD choosing the steps (80 atoms): 752 s on 16 vCPUs (AMD EPYC).", "rev-vdW-DF2 relaxation of a slab in our DFT code (64 atoms): 18 s on 16 vCPUs (AMD EPYC).", "rev-vdW-DF2 single point on a slab in our DFT code, with a search for lower electronic states, 3 runs (64 to 80 atoms): 13 to 297 s each on 16 vCPUs (AMD EPYC, Intel Xeon).", "r²SCAN+rVV10 single point on a slab in our DFT code, with a search for lower electronic states, 2 runs (64 to 80 atoms): 79 to 98 s each on 16 vCPUs (AMD EPYC).", "optB88-vdW single point on a slab in our DFT code, with a search for lower electronic states, 2 runs (64 to 80 atoms): 30 to 45 s each on 16 vCPUs (AMD EPYC).", "RPBE single point on a slab in our DFT code, with a search for lower electronic states, 2 runs (64 to 80 atoms): 19 to 27 s each on 16 vCPUs (AMD EPYC).", "searches for saddles and their ends with a learned potential, and not DFT (80 atoms): 6 s on one shared H100.", "rev-vdW-DF2 force constants of an adsorbate by finite differences in our DFT code, 3 runs (80 atoms): 459 to 983 s each on 16 vCPUs (AMD EPYC, Intel Xeon)."]}